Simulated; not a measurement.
{"formula": "Y2GaS", "space_group": "Cmcm", "property": "Bader charges", "method": {"name": "r²SCAN, with Bader's analysis of the density", "program": "our DFT code", "known_error": "In our tests on over 100 crystals, our DFT code's and VASP's mean charges of an element differed by 0.01 e in the median, and by about 0.3 e at most, in perchlorates, where our DFT code's match a calculation with all the electrons."}, "notes": ["Sites are numbered by element in the order of the structure's list, and are given only where an element's atoms differ by 0.05 e or more.", "A Bader charge is not an oxidation state: in a salt it's usually smaller, and in an alloy it also counts how the atoms share the space.", "Our own script averages the atoms' charges, and gives any maximum of the density on a bond between two like atoms of a non-metal or metalloid to those atoms.", "Electrons between the atoms, as in an electride, count as an atom's unless the density has a maximum there."], "structure": {"cell": {"a": 4.127, "b": 21.876, "c": 3.984}, "sites": [["Y", "4c", 0, 0.0685, 0.25], ["Y", "4c", 0, 0.3174, 0.25], ["Ga", "4c", 0, 0.4614, 0.25], ["S", "4c", 0, 0.1925, 0.25]], "relaxed_in": "r²SCAN", "starting_structure": "a calculated one from the Alexandria database"}, "values": {"mean_charges_e": {"Y": 1.63, "Ga": -1.58, "S": -1.68}, "charges_of_unlike_sites_e": {"Y1": 1.55, "Y2": 1.71}, "mean_basin_volumes_Å3": {"Y": 16.7, "Ga": 28.0, "S": 28.6}}, "ground_state": {"method": "r²SCAN", "program": "our DFT code", "energy_above_hull_meV_per_atom": 4, "magnetic_order": "none"}, "run_times": {"this_property": ["Our DFT code, r²SCAN single point with Bader charges (8 atoms, 528 k-points): 23 s on 4 vCPUs (AMD EPYC)."]}}